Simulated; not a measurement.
{"formula": "EuS", "space_group": "Fm-3m", "property": "the electronic and static permittivities, Born charges and optical vibrations at Γ", "method": {"name": "the dielectric response, starting from the crystal as relaxed in HSE06+D3", "program": "our DFT code", "run_in": "HSE06+D3", "as_run": ["Our DFT code calculated the response to a field and the vibrations at Γ by perturbation theory in HSE06+D3, for the relaxed crystal, in its magnetic order."], "by_quantity": ["birefringence: HSE06+D3, of the electrons alone, at long wavelengths; in size", "refractive index: HSE06+D3, of the electrons alone, at long wavelengths"], "in_general": "Perturbation theory gives the electronic permittivity and, except in most magnets, the Born charges. Where it can't take the ground state's functional, another stands in. Harmonic vibrations give the ions' part. Against measurements, r²SCAN's electronic permittivity was typically 5% off (HSE06's 2%), at worst 31% high or 66% low, and the top frequency 3%. Across 120 crystals, r²SCAN's static permittivity was typically 4% off below 20, and 21% above. Our DFT code gives the electrons' response and force constants. A repeat uses VASP. Our own scripts take slopes where runs give only forces or Berry phases, impose symmetry and sum rules, find the modes, and apply Gonze and Lee's formulas.", "caveats": ["In our test on EuS, HSE06's electronic permittivity was about two fifths above the measured one."]}, "notes": ["In our test on EuS, HSE06's electronic permittivity was about two fifths above the measured one."], "values": {"electronic_permittivity": 7.15, "static_permittivity": 14.1, "refractive_index": 2.673, "birefringence": 0, "lowest_optical_vibration_at_Γ_in_cm⁻¹": 190, "highest_vibration_at_Γ_without_the_longitudinal_shift_in_cm⁻¹": 190, "highest_vibration_at_Γ_with_the_longitudinal_shift_in_cm⁻¹": 267}, "structure": {"cell": {"a": 5.859}, "sites": [["Eu", "4a", 0, 0, 0], ["S", "4b", 0.5, 0.5, 0.5]], "relaxed_in": "HSE06+D3", "starting_structure": "a measured one from the Crystallography Open Database"}, "notes_on_the_results": {"notes": ["Our DFT code calculated the response to a field and the vibrations at Γ by perturbation theory in HSE06+D3, for the relaxed crystal, in its magnetic order.", "Electronic permittivity ε∞, with the ions held: 7.15. Well below the gap and above the vibrations, the mean gives a refractive index of 2.673.", "Born charges in e, as means over directions: Eu +2.61, S −2.61.", "Static permittivity, with the ions free and the cell held: 14.1. The ions' part comes from the vibration at 190 cm⁻¹, whose kinetic energy is 83% S and 17% Eu.", "Optical vibrations at Γ, without the longitudinal shift, in cm⁻¹: 190* (×3). Those marked * are infrared-active. With the field that a long polar wave brings, the highest frequency in any direction is 267 cm⁻¹."]}, "run_times": {"this_calculation": ["Our DFT code, HSE06+D3 DFPT Γ-point phonons with their ground state (2 atoms, 9×9×9 k-mesh, spin-polarised): 76 s on 32 vCPUs (AMD EPYC).", "Our DFT code, HSE06 single point (2 atoms, 6×6×6 k-mesh, spin-polarised): 29 s on 16 vCPUs (Intel Xeon).", "Our DFT code, HSE06 DFPT permittivity and Born charges with their ground state (2 atoms, 6×6×6 k-mesh, 8×8×8 non-uniform k-mesh for the field's response in a reduced basis, 4×4×4 k-mesh for the exact exchange in that response, spin-polarised): 5.5 min on 16 vCPUs (Intel Xeon).", "Together these used 2.3 vCPU-hours."]}}